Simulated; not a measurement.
{"property": "core-level binding energies and their shifts (XPS)", "surface": "hydroxylated α-Al₂O₃(0001), with 15.3 bridging OH per nm²", "species": "What this step leaves on the surface.", "step": "Co-reactant's ligand exchange, on hydroxylated α-Al₂O₃(0001), with 15.3 bridging OH per nm²: first AlMe₃ monomer binds at O–H and loses Me as CH₄; and in this step H₂O replaces the grafted group's Me with OH, releasing CH₄", "equation": "O–AlMe₂* + H₂O → O–AlMe(OH)* + CH₄", "notation": "A star marks what is bound to the surface. The atoms before a grafted atom count the surface's hydrogens that its ligands have taken, and it may be bonded to more. Me is methyl.", "molecules": ["AlMe₃, trimethylaluminium (TMA)", "H₂O, water", "CH₄, methane"], "structure_from": "r²SCAN+rVV10 in our DFT code relaxed it, after a search with a learned potential. In that functional the step's energy is -1.84 eV, where a negative one is downhill. That doesn't show that the step occurs, and the product may have lower forms.", "series": ["Core levels after a step on several surfaces: first AlMe₃ monomer binds at X–H and loses Me as CH₄; and in this step H₂O replaces the grafted group's Me with OH, releasing CH₄, changing the surface", "Core levels after a step on hydroxylated α-Al₂O₃(0001), with 15.3 bridging OH per nm²: first MMe₃ binds at O–H and loses Me as CH₄; and in this step H₂O replaces the grafted group's Me with OH, releasing CH₄, changing the central atom M", "Core levels after a step on hydroxylated α-Al₂O₃(0001), with 15.3 bridging OH per nm²: first AlL₃ binds at O–H and loses L as HL; and in this step H₂O replaces the grafted group's L with OH, releasing HL, changing the ligand L", "Core levels after a step on hydroxylated α-Al₂O₃(0001), with 15.3 bridging OH per nm²: first a precursor of Al binds at O–H and loses Me as CH₄; and in this step H₂O replaces the grafted group's Me with OH, releasing CH₄, changing the rest of the precursor", "Core levels after a step on hydroxylated α-Al₂O₃(0001), with 15.3 bridging OH per nm²: H₂O replaces one Me of grafted AlMe₃ monomer, changing the number of ligands lost to the surface before"], "slab": "The slab was cut from the bulk crystal, with 4 Al–O₃–Al layers, of which the lowest is held. Each outer Al was replaced by three H. Its back is bare and relaxed. Here its cell has 50 Al, 85 O, 24 H and C in all, on 1.37 nm², which makes 0.73 of the added species per nm².", "definition": "A binding energy is the energy that takes one electron out of that atom's core shell, with the other electrons relaxed and the nuclei held, as in the main line of an X-ray photoelectron spectrum (XPS). It counts from the clean face's vacuum level, with the substrate's own lines held where they are on the clean face, as spectra are aligned in practice. A measured spectrum counts from the sample's Fermi level, and so lies several eV lower, so it's the distances between the lines here, the substrate's included, that compare with one. A shift is this line less the other, so that a positive one is a higher binding energy. Its initial-state part is the change in the depth of the shell's Kohn–Sham level without a hole, and its final-state part is the rest, which is negative where the hole is better screened. Satellites, multiplets and vibrations are left out.", "method": "Plane-wave PAW DFT in VASP 6.6.1, in r²SCAN, HSE06 and PBEsol, all on that one structure, with a cutoff of 450 eV, real-space projectors, Gaussian smearing of 0.05 eV, the Γ point, and the Coulomb kernel cut off across the vacuum. The PAW files are Al_GW, O, H and C. Each energy is the difference of two self-consistent total energies, with and without the hole (ΔSCF). The hole is spherical and has no spin, and the rest of the core is frozen. The runs have no spin. The electron leaves the slab. Our own classical correction turns the thin slab, with a hole in every cell, into a thick solid with one hole. It treats the hole as a charge in a layered dielectric (after Komsa and Pasquarello, Phys. Rev. Lett. 110, 095505, 2013), whose permittivity is the slab's own answer to a field in r²SCAN. With a hole the bands' fillings are held, with few or no empty bands, so VASP's warnings of too few bands and of their order are expected. The energy is minimised until a step gains under 3 meV, or for at most 16 steps (twice, if those still gain over 30), in PBEsol from the ground state's orbitals, and then in each other functional from the last one's. That aims at the state which grows out of the ground state, though where the hole pulls an empty level down, electrons can drift into it. Charges are Bader's, from critic2, and count the hole's own. They're only a rough guide to a shift, since a hole makes its atom's basin swell, and the border between two atoms of one element moves easily. So a species' gain of Bader electrons overstates what the hole draws from the slab, most of all where its atom is bonded to the surface. A bond here is a distance within about 0.4 Å of the sum of two covalent radii. For H that is 0.3 Å, so a line's fragment may be named without an H that bridges to the surface.", "scale": "The calculation gives only differences, so each functional is made to match one measured line of each element, which no shift depends on: Al 2p3/2 at 72.7 eV from the Fermi level in aluminium (as given by Preobrajenski et al., 2021), with HSE06 made to match r²SCAN on AlCl3 gas instead; O 1s at 539.9 eV in H2O gas (as given by Ozaki et al., 2016); C 1s at 290.84 eV in CH4 gas (as given by Wang and Chong, 2025). ", "known_errors": "Our lab check was on OH, water and small molecules on oxides, half of them on TiO₂. r²SCAN missed 14 measured shifts between two lines of one element in one sample by 0.30 eV on average, or 11% of their mean size (HSE06 by 0.31 eV and PBEsol by 0.29 eV), and by 1.1 at most, and had the right sign in 14 of the 14 of 0.2 eV or more. It missed 4 distances between lines of unlike elements by 0.34 eV on average, or 0.16% (HSE06 by 0.26 eV and PBEsol by 0.53 eV), and by 0.5 at most. That met our own marks. It had no case like this one, with such a species on this sort of substrate, so these values' errors may be larger. The scale of Al is set in a metallic crystal, and carries over to other materials less well. On such scales r²SCAN's binding energies of gases were off from measurements by -0.1 to +0.1 eV for Sn, -1.2 to -0.3 eV for Ti, -1.1 to -0.3 eV for Cr, +0.3 to +0.4 eV for Fe and +0.2 to +0.9 eV for Co (at most 0.3%), and no other element was tested. A distance between such a line and another element's has that error too, and shifts between like compounds should be surer. On the molecules by which we chose the PAW files, r²SCAN's shifts differed on average from those of all-electron PySCF, whose whole core relaxes, by 0.15 eV for Al (6%; 6 molecules; 0.09 eV in the final-state part alone), 0.03 eV for O (2%; 8 molecules; 0.05 eV in the final-state part alone) and 0.05 eV for C (1%; 10 molecules; 0.03 eV in the final-state part alone). In tests on a few insulators and semiconductors, a line moved by 0.03 eV on average and 0.16 at most with the holes twice as far apart, at the same coverage (21 holes, in PBEsol); by 0.03 eV on average and 0.10 at most with a thicker slab (9 holes, in PBEsol); by 0.01 eV on average and 0.08 at most with a finer k-mesh (15 holes, in PBEsol); by 0.03 eV on average and 0.13 at most with a cutoff of 600 eV and exact projectors (9 holes, in r²SCAN). Between our thin slabs of one compound, the distance of the substrate's own lines from each other varies by up to about 0.4 eV (0.7 in SrTiO₃). No shift of a surface species from a free molecule was checked against measurements, and such a one also has the error of the face's vacuum level. The lines are for this coverage, and include the field of the species in the other cells. In three PBEsol tests outside metals, a quarter of the coverage moved a line by 0.14 to 0.37 eV, or 14 to 27% of the species' change to the vacuum level. A line also depends on its structure: bonds 0.02 Å shorter moved one molecule's Hf 4f by 0.22 eV.", "substrate": {"about": "Its own lines are of a hole on one atom near the clean slab's middle, which is only 4 Å under its outermost atoms, moved by their initial-state shifts to the mean of that element's atoms there.", "binding_energy_eV": {"Al 2p3/2": {"r²SCAN": 77.52, "HSE06": 77.42, "PBEsol": 77.28}, "O 1s": {"r²SCAN": 534.24, "HSE06": 534.16, "PBEsol": 534.34}}, "standard_deviation_of_those_atoms'_levels_in_r²SCAN_eV": {"Al": 0.13, "O": 0.04}, "electronic_permittivity_in_the_slab's_middle_in_r²SCAN": 3.1, "change_of_the_vacuum_level_from_the_clean_face's_in_r²SCAN_eV": 0.59}, "lines": [{"line": "Al 2p3/2", "atom": "Al1", "which_is": "Al in CH4AlO, bonded to O and C, and to 2 O of the surface", "atoms_like_it_with_itself": 1, "bond_lengths_ang": {"O": [1.78], "C": [1.97], "surface O": [1.77, 1.91]}, "height_over_the_clean_face's_outermost_heavy_atom_ang": 1.3, "binding_energy_eV": {"r²SCAN": 77.33, "HSE06": 77.26, "PBEsol": 77.18}, "shifts": [{"from": "the substrate's own line", "eV": {"r²SCAN": -0.19, "HSE06": -0.15, "PBEsol": -0.1}, "initial-state_part_in_r²SCAN_eV": -0.58, "final-state_part_in_r²SCAN_eV": 0.39}, {"from": "free AlMe3's Al bonded to 3 C", "eV": {"r²SCAN": -2.01, "HSE06": -2.04, "PBEsol": -2.13}, "initial-state_part_in_r²SCAN_eV": -1.16, "final-state_part_in_r²SCAN_eV": -0.85}], "in_r²SCAN": {"bader_charge_without_and_with_the_hole_e": [2.43, 2.75], "species'_gain_of_bader_electrons_with_the_hole": 0.28, "correction_for_the_hole's_images_already_included_eV": 2.4}}, {"line": "O 1s", "atom": "O2", "which_is": "O in CH4AlO, bonded to H and Al", "atoms_like_it_with_itself": 1, "bond_lengths_ang": {"H": [0.96], "Al": [1.78]}, "hydrogen_bonds": ["accepted from O, 1.75 Å from the H"], "height_over_the_clean_face's_outermost_heavy_atom_ang": 2.2, "binding_energy_eV": {"r²SCAN": 535.26, "HSE06": 535.17, "PBEsol": 535.3}, "shifts": [{"from": "the substrate's own line", "eV": {"r²SCAN": 1.02, "HSE06": 1.01, "PBEsol": 0.96}, "initial-state_part_in_r²SCAN_eV": -0.04, "final-state_part_in_r²SCAN_eV": 1.06}, {"from": "free H2O's O bonded to 2 H", "eV": {"r²SCAN": -4.64, "HSE06": -4.73, "PBEsol": -4.6}, "initial-state_part_in_r²SCAN_eV": -2.36, "final-state_part_in_r²SCAN_eV": -2.28}], "in_r²SCAN": {"bader_charge_without_and_with_the_hole_e": [-1.47, -0.85], "species'_gain_of_bader_electrons_with_the_hole": 0.12, "correction_for_the_hole's_images_already_included_eV": 2.49}}, {"line": "C 1s", "atom": "C3", "which_is": "C in CH4AlO, bonded to 3 H and Al", "atoms_like_it_with_itself": 1, "bond_lengths_ang": {"H": [1.09, 1.1, 1.1], "Al": [1.97]}, "height_over_the_clean_face's_outermost_heavy_atom_ang": 2.7, "binding_energy_eV": {"r²SCAN": 287.34, "HSE06": 287.37, "PBEsol": 287.43}, "shifts": [{"from": "free AlMe3's C bonded to 3 H and Al", "eV": {"r²SCAN": -2.11, "HSE06": -2.11, "PBEsol": -2.11}, "initial-state_part_in_r²SCAN_eV": -1.31, "final-state_part_in_r²SCAN_eV": -0.8}], "in_r²SCAN": {"bader_charge_without_and_with_the_hole_e": [-0.64, -1.33], "species'_gain_of_bader_electrons_with_the_hole": 0.1, "correction_for_the_hole's_images_already_included_eV": 2.57}}, {"line": "O 1s", "atom": "O4", "which_is": "surface O bonded to H and 2 Al, and to Al of the species", "atoms_like_it_with_itself": 1, "bond_lengths_ang": {"H": [0.99], "Al": [1.86, 2.2], "species Al": [1.91]}, "hydrogen_bonds": ["donated to O, 1.94 Å from the H", "donated to O, 2.17 Å from the H"], "height_over_the_clean_face's_outermost_heavy_atom_ang": 0.1, "binding_energy_eV": {"r²SCAN": 536.22, "HSE06": 536.14, "PBEsol": 536.17}, "shifts": [{"from": "the substrate's own line", "eV": {"r²SCAN": 1.98, "HSE06": 1.98, "PBEsol": 1.83}, "initial-state_part_in_r²SCAN_eV": 1.36, "final-state_part_in_r²SCAN_eV": 0.62}], "in_r²SCAN": {"bader_charge_without_and_with_the_hole_e": [-1.56, -0.95], "correction_for_the_hole's_images_already_included_eV": 2.21}}, {"line": "O 1s", "atom": "O5", "which_is": "surface O bonded to 2 Al, and to Al of the species", "atoms_like_it_with_itself": 1, "bond_lengths_ang": {"Al": [1.79, 1.89], "species Al": [1.77]}, "hydrogen_bonds": ["accepted from O, 2.16 Å from the H"], "height_over_the_clean_face's_outermost_heavy_atom_ang": 0.0, "binding_energy_eV": {"r²SCAN": 533.88, "HSE06": 533.8, "PBEsol": 533.99}, "shifts": [{"from": "the substrate's own line", "eV": {"r²SCAN": -0.36, "HSE06": -0.35, "PBEsol": -0.35}, "initial-state_part_in_r²SCAN_eV": -0.75, "final-state_part_in_r²SCAN_eV": 0.39}], "in_r²SCAN": {"bader_charge_without_and_with_the_hole_e": [-1.64, -0.93], "correction_for_the_hole's_images_already_included_eV": 2.21}}], "agreement_of_the_functionals": {"shifts_whose_sign_they_agree_on": 6, "shifts_whose_sign_they_disagree_on": 0, "other_shifts_within_0.1_eV_of_zero_in_one_or_more": 1, "their_mean_span": "0.08 eV, or 5% of the shifts' mean size"}, "clean_face's_top_atoms'_binding_energies_in_r²SCAN_eV": ["O bonded to H and 2 Al, 0.0 Å deep: 535.89", "Al bonded to 6 O, 0.9 Å deep: 77.47", "Al bonded to 6 O, 1.2 Å deep: 77.80", "O bonded to 4 Al, 2.2 Å deep: 534.48"], "structure": {"about": "In Å, with z along the outward normal. The atoms with lines are numbered, and the rest of the species and the slab's nearest atoms follow.", "cell_ang": [[12.576, 0.0, 0.0], [-6.288, 10.891, 0.0], [0.0, 0.0, 21.0]], "atoms": ["Al1 0.00 0.00 0.00", "O2 1.33 0.84 0.83", "C3 -1.10 -0.85 1.39", "O4 1.12 -0.94 -1.23", "O5 -0.52 1.01 -1.37", "H -0.85 -0.57 2.42", "H -2.16 -0.59 1.24", "H -1.05 -1.94 1.34", "H 1.28 0.91 1.78", "H 1.95 -0.41 -1.27", "H 2.14 1.65 -0.50", "Al 0.52 2.19 -2.21", "Al 1.45 -2.45 -2.27", "Al -0.38 -0.31 -2.71", "H -2.66 1.23 -1.33", "O -1.41 -1.27 -1.41", "H -1.07 -2.17 -1.36", "O 0.84 0.75 -3.56", "O 2.09 1.75 -1.47", "O 0.07 -1.96 -3.50", "O 0.24 -3.51 -1.36", "O 2.97 -2.93 -1.41", "O 2.56 -1.49 -3.49", "O -0.84 2.68 -3.52", "O -1.95 0.06 -3.55", "O 3.88 -0.46 -1.39", "H 3.15 -2.72 -0.50", "O 0.12 3.74 -1.35", "H -3.76 -2.28 -0.49", "O -3.43 0.62 -1.37", "O -2.41 3.30 -1.42", "H 0.60 -3.80 -0.51", "H -2.20 3.48 -0.50"]}, "run_times": ["the ground state of a slab in VASP, in PBEsol and then r²SCAN and then HSE06, with its answer to a field (160 atoms): 1,777 s on 16 vCPUs (Intel Xeon).", "a core hole of a slab in VASP, in PBEsol and then r²SCAN and then HSE06, 5 runs (160 atoms): 638 to 1,161 s each on 16 vCPUs (AMD EPYC, Intel Xeon)."]}